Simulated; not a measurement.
{"formula": "MnCo3Sb12", "space_group": "R-3", "property": "band gap", "method": {"name": "HSE06, without phonons or spin–orbit coupling", "program": "dft", "known_error": "In our tests HSE06 and r²SCAN disagreed on which magnets are half-metals, as on Co₂MnSi and Co₂FeSi, and we have no test of one spin's gap against measurement."}, "notes": ["The run keeps the crystal's symmetry, so it could miss a gap that needs orbitals or charges to order.", "HSE06 exaggerates a metal's splitting of the spins, and can make a half-metal of one that really has no such gap, or no moments.", "The remaining notes are on the crystal's structure and ground state.", "r²SCAN puts the magnetic metals Cr, Fe and Co too low in energy beside many of their compounds, so one that has been made can seem unstable, most of all where that element is among its competing phases.", "r²SCAN can give a metal moments that are too large, or that the real one lacks, and can choose the wrong order."], "structure": {"cell": {"a": 12.988, "c": 7.876}, "sites": [["Mn", "3a", 0, 0, 0], ["Co", "9e", 0.5, 0, 0], ["Sb", "18f", 0.0063, 0.1765, 0.8258], ["Sb", "18f", 0.0577, 0.7837, 0.6165]], "relaxed_in": "r²SCAN", "starting_structure": "a guess, made by putting other elements into another crystal's structure, and relaxing or resizing it with learned potentials"}, "values": {"band_gap_eV": 0.0, "gap_of_one_spin_eV": 0.62}, "ground_state": {"method": "r²SCAN", "program": "dft", "energy_above_hull_meV_per_atom": 29, "band_gap_eV": 0.0, "band_gap_with_spin_orbit_eV": 0.0, "magnetic_order": "ferrimagnetic"}, "notes_on_the_results": {"notes": ["It is a half-metal in HSE06: the majority spin has a gap of 0.62 eV, with the Fermi level about 0.3 eV above the gap's lower edge.", "In r²SCAN it isn't a half-metal."]}, "run_times": {"this_property": ["HSE06 single point with band energies (16 atoms, 54 k-points, bands at 8 k-points, spin-polarised): 1.7 min on 32 vCPUs (AMD EPYC).", "HSE06 single point (16 atoms, 54 k-points, spin-polarised): 95 s on 16 vCPUs (AMD EPYC).", "Together these used 81 vCPU-minutes."]}}